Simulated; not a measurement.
{"formula": "Ba8PdZn2", "space_group": "C2/m", "property": "relaxed structure and formation energy", "method": {"name": "r²SCAN", "program": "dft", "known_error": "On alloys and other crystals with few anions or none in our tests, it missed measured formation enthalpies by 0.05 eV per atom and volumes by 1.5% on average. Its competing phases and elements may have used any of our builds. Put on one zero, their energies agreed within 0.13 meV per atom in nine of ten, but about one magnetic run in fifty ended in another state."}, "notes": ["The hull is built from a list of measured and predicted phases of these elements, in the same method. Most of those were relaxed by a learned potential and then loosely by DFT, which in a few left the potential's cell as it was.", "In our tests the cohesive energies of 22 transition metals missed by 0.4 eV per atom on average, and a compound carries its elements' errors in proportion.", "The states at the Fermi level are averaged over about 0.1 eV.", "A label such as Ba1 counts that element's sites, in the structure's order.", "The formation energy is relative to bcc Ba, fcc Pd (ferromagnetic in r²SCAN, unlike the real metal; the moments lower that metal by about 10 meV per Pd atom) and hcp Zn.", "Our list of phases has no other structure of this formula, so none was compared."], "caution": "Some of these results are doubtful; see the notes after them.", "values": {"formation_energy_eV_per_atom": -0.135, "energy_above_hull_meV_per_atom": 76, "cohesive_energy_eV_per_atom": 2.26, "band_gap_eV": 0.0, "states_at_fermi_level_per_eV_per_atom": 0.84, "unenhanced_sommerfeld_coefficient_mJ_per_K2_per_mol_of_atoms": 1.99, "density_g_per_cm3": 4.62, "volume_Å3_per_atom": 43.62, "magnetic_order": "antiferromagnetic", "kind_of_order_is_decided_in_this_method": true, "net_moment_μB_per_formula_unit": 0.0, "dimensions_of_bonding": 3, "is_polar": false, "nearest_neighbours_Å": {"Ba–Pd": 3.35, "Ba–Zn": 3.36}, "neighbours": {"Ba1": "1 Pd at 3.35 Å, 8 Ba at 4.08 to 4.35 Å and 2 Zn at 4.32 Å", "Ba2": "1 Pd at 3.45 Å, 3 Zn (1 at 3.50 and 2 at 3.55 Å) and 7 Ba at 3.87 to 4.35 Å", "Ba3": "3 Zn (1 at 3.36 and 2 at 3.57 Å) and 8 Ba at 3.90 to 4.35 Å", "Ba4": "2 Pd at 3.46 Å, 1 Zn at 3.48 Å and 5 Ba (1 at 3.78, 2 at 3.87 and 2 at 4.09 Å)", "Pd": "8 Ba (2 at 3.35, 2 at 3.45 and 4 at 3.46 Å) [cube]", "Zn": "7 Ba at 3.36 to 3.57 Å"}, "lowest_mixture_of_other_formulas": [{"formula": "Ba2Zn", "space_group": "I4/mmm", "share_of_atoms": 0.545, "formation_energy_eV_per_atom": -0.149, "structure_is_from": "the Materials Project"}, {"formula": "Ba4Pd", "space_group": "P2/m", "share_of_atoms": 0.455, "formation_energy_eV_per_atom": -0.285, "structure_is_from": "OQMD"}], "energy_above_that_mixture_meV_per_atom": 76}, "structure": {"cell": {"a": 21.441, "b": 5.797, "c": 7.877, "beta": 101.41}, "sites": [["Ba", "4i", 0.086, 0, 0.4051], ["Ba", "4i", 0.1575, 0, 0.9624], ["Ba", "4i", 0.2843, 0, 0.669], ["Ba", "4i", 0.4597, 0, 0.193], ["Pd", "2a", 0, 0, 0], ["Zn", "4i", 0.3034, 0, 0.2555]], "relaxed_in": "r²SCAN", "before_relaxation": {"source": "a calculated one from the Alexandria database", "space_group": "C2/m", "cell": {"a": 21.374, "b": 5.875, "c": 7.967, "beta": 103.99}, "sites": [["Ba", "4i", 0.0883, 0, 0.4116], ["Ba", "4i", 0.16, 0, 0.9651], ["Ba", "4i", 0.2871, 0, 0.6741], ["Ba", "4i", 0.4624, 0, 0.1934], ["Pd", "2a", 0, 0, 0], ["Zn", "4i", 0.3088, 0, 0.2664]]}}, "notes_on_the_results": {"notes": ["DFT reaches this structure both by itself and after a learned potential has taken the relaxation's first steps. No distortion of lower symmetry was looked for, except any that an order of spins or orbitals brings, so the crystal may be unstable against one.", "Only some starts reach its moments, and DFT often gives such a metal moments that the real one lacks, so this one's may not be real."]}, "run_times": {"relaxation_and_ground_state": ["The learned potential PET-MAD, first guess at the structure, which DFT may not use (11 atoms): 12 s on 4 vCPUs (Intel Xeon).", "r²SCAN single point, 2 runs (11 atoms, 24 k-points, spin-polarised): 56 s to 1.9 min each on 4 vCPUs (Intel Xeon).", "r²SCAN single point, 14 runs (light settings): from 13 s (11 atoms, 135 k-points) to 8.7 min (22 atoms, 60 k-points, spin-polarised) on 16 vCPUs, summing to 32 min.", "r²SCAN relaxation, 9 runs: from 8 s (11 atoms, 200 k-points, 2 steps) to 11 min (22 atoms, 60 k-points, spin-polarised, 7 steps) on 16 vCPUs, summing to 19 min.", "r²SCAN single point with band energies (22 atoms, 108 k-points, bands at 88 k-points, spin-polarised): 5.4 min on 16 vCPUs (Intel Xeon).", "Together these used 15 vCPU-hours."]}}